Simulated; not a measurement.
{"title": "Surface group's replacement, on hydroxylated β-Ga₂O₃(010), with 5.8 terminal OH and 5.8 bridging OH per nm²: H₂S replaces a surface OH with SH, releasing H₂O", "sort": "surface group's replacement", "process": "Steps of this sort occur in a surface's treatment before or during atomic layer deposition. These molecules and this surface are one of many combinations that were calculated for comparison, and need not be a working process.", "equation": "OH* + H₂S → SH* + H₂O", "notation": "A star marks what is bound to the surface.", "surface": "hydroxylated β-Ga₂O₃(010), with 5.8 terminal OH and 5.8 bridging OH per nm²", "molecules": ["H₂S, hydrogen sulfide", "H₂O, water"], "series": [{"series": "on several surfaces: H₂S replaces a surface OH with SH, releasing H₂O", "what_changes": "the surface", "here": "hydroxylated β-Ga₂O₃(010), with 5.8 terminal OH and 5.8 bridging OH per nm²"}, {"series": "on hydroxylated β-Ga₂O₃(010), with 5.8 terminal OH and 5.8 bridging OH per nm²: HY replaces a surface OH with Y, releasing H₂O", "what_changes": "the molecule HY", "here": "H₂S"}], "method": {"slab": "The slab was cut from the bulk crystal, with 6 planes, of which the lowest 2 are held. Water was split on it, at places that were sought with the learned potential PET-MAD and ranked in r²SCAN+rVV10. Its back has the same ending, which is held too. The cell has r²SCAN+rVV10's own lattice constants. For this record DFT relaxed all but the 64 held atoms of the slab's 168 (Ga₄₈H₃₂O₈₈), in a periodic cell of 11.59 by 12.21 Å at 104° (1.37 nm²) that is 27.5 Å high.", "dft": "Plane-wave PAW DFT in our DFT code, with a cutoff of 540 eV (around which the plane waves fade out), the Γ point alone, Gaussian smearing of 0.01 eV and a dipole correction. Each gas is one molecule in a box, at the same cutoff. Structures were converged on r²SCAN+rVV10's own forces, to 0.03 eV/Å unless a doubt says otherwise, by our optimiser, in which a learned potential only chooses the next point. Each energy is then a single point with a search for lower electronic states, magnetic ones included. The values in HSE06-D3(BJ), rev-vdW-DF2, RPBE and ωB97M-V are such single points on r²SCAN+rVV10's structures, and not those methods' own minima or saddles. RPBE has no dispersion term, so can put a state that dispersion binds, as it does a large adsorbed molecule, far too high.", "search": "Paths were searched with the potential PET-MAD (PET-MAD-S 1.6, learned from r²SCAN without spin), with D3(BJ) added. From 8 choices of reacting atoms it relaxed 202 poses with the bonds half made, tried to climb from 29 of them to saddles, and drove the bonds from 20 other starts, and found 26 paths, repeats included. The choices were of these sorts: in place of an OH bonded to one Ga, with the molecule's hydrogen going straight to the OH; in place of an OH bonded to one Ga, with the molecule's proton passed on by an OH bonded to one Ga; at a Ga atom bonded to five O, beside an OH bonded to one Ga, with the molecule's hydrogen going straight to the OH; in place of an OH bonded to one Ga, with the molecule's proton passed on by an OH bonded to two Ga. A second learned potential made 154 further searches for saddles and relaxed 200 poses of the adsorbed gas. 3 of the lowest paths were then tried in DFT. The record gives one that runs downhill from the gas if there is one, and otherwise the lowest, preferring those without side reactions. Each saddle has a negative curvature in DFT, and was followed down on both sides. A lower path, or another reaction altogether, may exist. Any barrier between the gas and the path's start wasn't searched for in DFT.", "zero_point_terms": "They are harmonic, from the vibrations of 11 atoms at and around the reacting bonds, with all the others held. Each is for r²SCAN+rVV10's own states, and needn't suit a method whose value is between others.", "warnings": "The optimiser's points go through the program's interface for dynamics, which can warn of a trajectory's energy whenever the search jumps to an unrelated structure. A real change of electronic state at a given structure shows against its single point, and is then listed as a doubt."}, "known_errors": ["This sort of step hasn't been checked against measurements. Where 17 of our saddles' energies from the gas were set against experiments, mostly for small molecules on silicon and metals, r²SCAN+rVV10 was off by 0.38 eV on average (70% of their mean size), and too low in 16. On the same structures the error was 0.30 eV (55%) in rev-vdW-DF2, 0.28 eV (51%) in RPBE.", "In 97 random steps of this kind, searched with one potential, a second search with twice the tries found a path more than 0.1 eV lower, or one with no barrier, in 16, where barriers averaged 0.9 eV. Three slower ones hadn't ended, and neither search can find a mechanism that wasn't among its routes.", "On our structures, mostly of non-metals, VASP's single points repeated 133 of r²SCAN+rVV10's barriers to 0.008 eV on average (1% of their mean size), and 159 reaction energies to 0.012 eV (1%). A finer k-mesh moved such values by under 0.01 eV on average (under 1%), and by 0.17 eV at most.", "Energies are electronic ones, extrapolated to no smearing, with no zero-point, thermal or entropy terms and no spin–orbit coupling. They hold for this slab and coverage, and the slab's size wasn't varied for this case."], "doubts": ["Some of these results are doubtful; see the notes after them."], "reacting_bonds": {"site_and_mechanism": "in place of an OH bonded to one Ga, with the molecule's hydrogen going straight to the OH", "bonds_to_form": ["H170–O155", "Ga127–S169"], "bonds_to_break": ["S169–H170"], "bonds_free_to_break_or_stay": ["Ga127–O155"]}, "outcome": "One saddle was found on the path. The path's largest rise is from the path's end to the products apart.", "values": [{"quantity": "barrier", "definition": "The energy of the saddle less that of the adsorbed complex. The path itself starts 0.15 eV above the latter, and no barrier between those two was calculated.", "eV": {"r²SCAN+rVV10": 0.36, "HSE06-D3(BJ)": 0.37, "rev-vdW-DF2": 0.35, "RPBE": 0.35, "ωB97M-V": 0.48}, "agreement": "The slab's 4 methods with dispersion span 0.13 eV, or 36% of r²SCAN+rVV10's value.", "zero_point_term_to_add_eV": {"r²SCAN+rVV10": -0.07}}, {"quantity": "saddle's energy from the gas", "definition": "The energy of the saddle less that of the reactants apart. It's negative where the saddle lies below the gas's level.", "eV": {"r²SCAN+rVV10": -0.25, "HSE06-D3(BJ)": -0.22, "rev-vdW-DF2": -0.16, "RPBE": 0.47, "ωB97M-V": -0.05}, "agreement": "The slab's 4 methods with dispersion agree on the sign, and span 0.20 eV, or 80% of r²SCAN+rVV10's value. RPBE, without dispersion, has the opposite sign to r²SCAN+rVV10.", "zero_point_term_to_add_eV": {"r²SCAN+rVV10": 0.01}}, {"quantity": "reverse barrier", "definition": "The energy of the saddle less that of the path's end.", "eV": {"r²SCAN+rVV10": 0.44, "HSE06-D3(BJ)": 0.51, "rev-vdW-DF2": 0.4, "RPBE": 0.35, "ωB97M-V": 0.61}, "agreement": "The slab's 4 methods with dispersion span 0.21 eV, or 48% of r²SCAN+rVV10's value.", "zero_point_term_to_add_eV": {"r²SCAN+rVV10": -0.14}}, {"quantity": "largest rise", "definition": "Each method's own largest rise from one state to a later one, between the reactants and the products, among the states that it calculated. In r²SCAN+rVV10 it's from the path's end to the products apart.", "eV": {"r²SCAN+rVV10": 0.54, "HSE06-D3(BJ)": 0.41, "rev-vdW-DF2": 0.41, "RPBE": 0.47, "ωB97M-V": 0.48}, "agreement": "The slab's 4 methods with dispersion span 0.13 eV, or 24% of r²SCAN+rVV10's value.", "zero_point_term_to_add_eV": {"r²SCAN+rVV10": -0.1}}, {"quantity": "adsorption energy", "definition": "The energy of the adsorbed complex less that of the reactants apart. It's negative where the gas binds, before it reacts. Only places near the reacting sites were searched.", "eV": {"r²SCAN+rVV10": -0.62, "HSE06-D3(BJ)": -0.59, "rev-vdW-DF2": -0.51, "RPBE": 0.12, "ωB97M-V": -0.52}, "agreement": "The slab's 4 methods with dispersion agree on the sign, and span 0.11 eV, or 18% of r²SCAN+rVV10's value. RPBE, without dispersion, has the opposite sign to r²SCAN+rVV10.", "zero_point_term_to_add_eV": {"r²SCAN+rVV10": 0.08}}, {"quantity": "reaction energy", "definition": "The energy of the products apart less that of the reactants apart. It's negative where the step releases energy. The surface after was relaxed from this path's end, and may not be in its lowest form.", "eV": {"r²SCAN+rVV10": -0.15, "HSE06-D3(BJ)": -0.31, "rev-vdW-DF2": -0.15, "RPBE": -0.09, "ωB97M-V": -0.18}, "agreement": "The slab's 4 methods with dispersion agree on the sign, and span 0.16 eV, or 107% of r²SCAN+rVV10's value. RPBE, without dispersion, has the same sign as r²SCAN+rVV10.", "zero_point_term_to_add_eV": {"r²SCAN+rVV10": 0.05}}, {"quantity": "reaction energy before anything leaves", "definition": "The energy of the path's end less that of the reactants apart.", "eV": {"r²SCAN+rVV10": -0.69, "HSE06-D3(BJ)": -0.72, "rev-vdW-DF2": -0.56, "RPBE": 0.12, "ωB97M-V": -0.65}, "agreement": "The slab's 4 methods with dispersion agree on the sign, and span 0.16 eV, or 23% of r²SCAN+rVV10's value. RPBE, without dispersion, has the opposite sign to r²SCAN+rVV10.", "zero_point_term_to_add_eV": {"r²SCAN+rVV10": 0.15}}, {"quantity": "desorption energy of what leaves", "definition": "The energy of the products apart less that of the path's end. It includes the surface's relaxation afterwards, and no barrier to it was searched for.", "eV": {"r²SCAN+rVV10": 0.54, "HSE06-D3(BJ)": 0.41, "rev-vdW-DF2": 0.41, "RPBE": -0.21, "ωB97M-V": 0.47}, "agreement": "The slab's 4 methods with dispersion agree on the sign, and span 0.13 eV, or 24% of r²SCAN+rVV10's value. RPBE, without dispersion, has the opposite sign to r²SCAN+rVV10.", "zero_point_term_to_add_eV": {"r²SCAN+rVV10": -0.1}}], "rate_constants": {"about": "log₁₀ of rates in s⁻¹ over one saddle at one site, by harmonic transition-state theory. Each takes its method's energies, and r²SCAN+rVV10's quantum vibrations of the atoms that the zero-point terms cover, with those under 50 cm⁻¹ raised to that. The spread is that of the methods with dispersion. It isn't the whole error, since tunnelling, other paths, anharmonic motion and the other atoms' entropy are left out. None is given where a barrier is too low for the theory, or from a molecule that the method binds by under 3kT. They haven't been checked against measurements, and aren't rates of growth or etching.", "tables": [{"of": "From the gas over the saddle. It's for a free site and an ideal gas at 1 Torr, and holds while adsorbed molecules mostly desorb again. None is given where they would mostly fill the site. The products lie above this saddle, so the whole step can be far slower.", "rates": [{"celsius": 100, "log10_per_second": {"r²SCAN+rVV10": null, "HSE06-D3(BJ)": 4.7, "rev-vdW-DF2": 4.0, "RPBE": -4.6, "ωB97M-V": 2.4}}, {"celsius": 200, "log10_per_second": {"r²SCAN+rVV10": 4.5, "HSE06-D3(BJ)": 4.1, "rev-vdW-DF2": 3.5, "RPBE": -3.2, "ωB97M-V": 2.3}, "spread_in_decades": 2.2}, {"celsius": 300, "log10_per_second": {"r²SCAN+rVV10": 4.1, "HSE06-D3(BJ)": 3.8, "rev-vdW-DF2": 3.2, "RPBE": -2.3, "ωB97M-V": 2.2}, "spread_in_decades": 1.9}, {"celsius": 400, "log10_per_second": {"r²SCAN+rVV10": 3.8, "HSE06-D3(BJ)": 3.5, "rev-vdW-DF2": 3.1, "RPBE": -1.7, "ωB97M-V": 2.2}, "spread_in_decades": 1.6}]}, {"of": "From the adsorbed complex over the saddle. The molecule can desorb instead, so this doesn't rank gases by how readily they react. The products lie above this saddle, so the whole step can be far slower.", "rates": [{"celsius": 100, "log10_per_second": {"r²SCAN+rVV10": 8.7, "HSE06-D3(BJ)": 8.6, "rev-vdW-DF2": 8.8, "RPBE": null, "ωB97M-V": 7.1}, "spread_in_decades": 1.7}, {"celsius": 200, "log10_per_second": {"r²SCAN+rVV10": 9.5, "HSE06-D3(BJ)": 9.5, "rev-vdW-DF2": 9.6, "RPBE": null, "ωB97M-V": 8.3}, "spread_in_decades": 1.3}, {"celsius": 300, "log10_per_second": {"r²SCAN+rVV10": 10.1, "HSE06-D3(BJ)": 10.0, "rev-vdW-DF2": 10.1, "RPBE": null, "ωB97M-V": 9.0}, "spread_in_decades": 1.1}, {"celsius": 400, "log10_per_second": {"r²SCAN+rVV10": 10.4, "HSE06-D3(BJ)": 10.4, "rev-vdW-DF2": 10.5, "RPBE": null, "ωB97M-V": 9.6}, "spread_in_decades": 0.9}]}, {"of": "Backwards from the path's end over the saddle. The molecule can desorb instead, so this doesn't rank gases by how readily they react.", "rates": [{"celsius": 100, "log10_per_second": {"r²SCAN+rVV10": 8.7, "HSE06-D3(BJ)": 7.8, "rev-vdW-DF2": 9.2, "RPBE": null, "ωB97M-V": 6.4}, "spread_in_decades": 2.8}, {"celsius": 200, "log10_per_second": {"r²SCAN+rVV10": 9.6, "HSE06-D3(BJ)": 8.9, "rev-vdW-DF2": 10.0, "RPBE": null, "ωB97M-V": 7.8}, "spread_in_decades": 2.2}, {"celsius": 300, "log10_per_second": {"r²SCAN+rVV10": 10.1, "HSE06-D3(BJ)": 9.6, "rev-vdW-DF2": 10.5, "RPBE": null, "ωB97M-V": 8.7}, "spread_in_decades": 1.8}, {"celsius": 400, "log10_per_second": {"r²SCAN+rVV10": 10.5, "HSE06-D3(BJ)": 10.1, "rev-vdW-DF2": 10.9, "RPBE": null, "ωB97M-V": 9.3}, "spread_in_decades": 1.6}]}]}, "notes": ["A separate search over sites and conformers found no product of this equation alone that lies more than 0.05 eV below this path's."], "states": {"about": "All of these are r²SCAN+rVV10's, unless a key names another method. An atom's number is its place in the cell, and a bonded neighbour is any atom within about 1.3 times the sum of the covalent radii, which at a saddle can be a mere contact. Energies count from the surface before the step, with any arriving gas far away. An imaginary wavenumber is from DFT's curvature along a direction that the optimiser's model gave, so its size is a lower limit. Stiff vibrations are the harmonic ones above 1300 cm⁻¹, of the atoms around the reacting bonds alone. A slab's gap and edges are those of the whole thin slab at its k-points, surface states and underside included, so they aren't the material's own. Where a molecule has no bound empty level, its LUMO is a state of its box. The dipole is the whole cell's, and is positive where its positive end is on top.", "in_order": [{"state": "the surface before the step", "is": "a minimum", "lengths_Å": {"Ga127–O155": 1.86}, "stiff_vibrations_per_cm": [3319, 3830], "bonded_neighbours_Å": {"Ga127": "O155 1.86, O129 1.88, O107 1.88, O135 1.94, O112 2.06", "O155": "H161 0.96, Ga127 1.86"}, "bader_charges_e": {"Ga127": 2.0, "O155": -1.25}, "gap_eV": {"r²SCAN+rVV10": 3.46, "HSE06-D3(BJ)": 4.69}, "band_edges_from_the_vacuum_eV": {"r²SCAN+rVV10": {"highest_filled": -6.92, "lowest_empty": -3.46}, "HSE06-D3(BJ)": {"highest_filled": -7.78, "lowest_empty": -3.09}}, "dipole_e_Å": -0.04}, {"state": "the arriving gas", "is": "a molecule of H₂S", "lengths_Å": {"S169–H170": 1.34}, "stiff_vibrations_per_cm": [2703, 2716], "bonded_neighbours_Å": {"S169": "H171 1.34, H170 1.34", "H170": "S169 1.34"}, "bader_charges_e": {"S169": 0.05, "H170": -0.03}, "homo_lumo_gap_eV": {"r²SCAN+rVV10": 6.17, "HSE06-D3(BJ)": 6.44}}, {"state": "the adsorbed complex", "is": "a minimum off the path, the lowest that was found with the gas whole, which may lie at another site", "energy_eV": -0.62, "lengths_Å": {"S169–H170": 1.34, "S169–Ga126": 2.68, "H171–O153": 1.87}, "stiff_vibrations_per_cm": [2336, 2689, 3332, 3830], "bonded_neighbours_Å": {"Ga126": "O131 1.91, O154 1.92, O106 1.93, O138 1.96, O114 2.09, S169 2.68", "O153": "H167 0.96, Ga125 1.89", "S169": "H170 1.34, H171 1.37, Ga126 2.68", "H170": "S169 1.34", "H171": "S169 1.37"}, "bader_charges_e": {"Ga126": 1.98, "O153": -1.24, "S169": -0.1, "H170": 0.01, "H171": 0.17, "sum over the atoms from the gas": 0.08}, "gap_eV": {"r²SCAN+rVV10": 3.49, "HSE06-D3(BJ)": 4.71}, "dipole_e_Å": 0.04, "other_bonds_since_the_reactants": "Ga126–S169 formed"}, {"state": "the path's start", "is": "a minimum", "energy_eV": -0.46, "lengths_Å": {"H170–O155": 2.41, "Ga127–S169": 2.75, "S169–H170": 1.35, "Ga127–O155": 1.9}}, {"state": "the saddle", "is": "a saddle", "energy_eV": -0.25, "lengths_Å": {"H170–O155": 1.34, "Ga127–S169": 2.58, "S169–H170": 1.55, "Ga127–O155": 2.01}, "angles_deg": {"S169–H170–O155": 147, "Ga127–O155–H170": 80, "H170–S169–Ga127": 59, "O155–Ga127–S169": 73}, "imaginary_wavenumber_per_cm": 731, "stiff_vibrations_per_cm": [1358, 2676, 3253, 3676], "bonded_neighbours_Å": {"Ga127": "O129 1.89, O107 1.94, O135 1.95, O155 2.01, O112 2.04, S169 2.58", "O155": "H161 0.97, Ga127 2.01", "S169": "H171 1.34, H170 1.55, Ga127 2.58", "H170": "S169 1.55"}, "bader_charges_e": {"Ga127": 1.97, "O155": -1.23, "S169": -0.37, "H170": 0.39}, "gap_eV": {"r²SCAN+rVV10": 3.22, "HSE06-D3(BJ)": 4.13}, "dipole_e_Å": -0.08}, {"state": "the path's end", "is": "a minimum", "energy_eV": -0.69, "lengths_Å": {"H170–O155": 0.97, "Ga127–S169": 2.32, "S169–H170": 2.52, "Ga127–O155": 2.26}, "stiff_vibrations_per_cm": [1587, 2671, 3113, 3370, 3653], "bonded_neighbours_Å": {"Ga127": "O129 1.91, O135 1.97, O107 1.99, O112 2.03, O155 2.26, S169 2.32", "O155": "H170 0.97, H161 1.00, Ga127 2.26", "S169": "H171 1.35, Ga127 2.32", "H170": "O155 0.97"}, "bader_charges_e": {"Ga127": 1.9, "O155": -1.26, "S169": -0.5, "H170": 0.61}, "gap_eV": {"r²SCAN+rVV10": 2.55, "HSE06-D3(BJ)": 3.43}, "dipole_e_Å": -0.08}, {"state": "the surface after the step", "is": "a minimum", "lengths_Å": {"Ga127–S169": 2.28}, "stiff_vibrations_per_cm": [2657, 3300], "bonded_neighbours_Å": {"Ga127": "O107 1.89, O129 1.89, O135 1.98, O112 2.04, S169 2.28", "S169": "H171 1.35, Ga127 2.28"}, "bader_charges_e": {"Ga127": 1.85, "S169": -0.51}, "gap_eV": {"r²SCAN+rVV10": 3.02, "HSE06-D3(BJ)": 3.91}, "band_edges_from_the_vacuum_eV": {"r²SCAN+rVV10": {"highest_filled": -6.6, "lowest_empty": -3.58}, "HSE06-D3(BJ)": {"highest_filled": -7.13, "lowest_empty": -3.22}}, "dipole_e_Å": -0.14}, {"state": "the leaving gas", "is": "a molecule of H₂O", "lengths_Å": {"H170–O155": 0.96}, "stiff_vibrations_per_cm": [1642, 3810, 3913], "bonded_neighbours_Å": {"O155": "H170 0.96, H161 0.96", "H170": "O155 0.96"}, "bader_charges_e": {"O155": -1.14, "H170": 0.57}, "homo_lumo_gap_eV": {"r²SCAN+rVV10": 7.22, "HSE06-D3(BJ)": 7.97}}]}, "structures": {"about": "Positions in Å of the reacting groups and the atoms that hold them, with the vacuum along +z. The slab is periodic in its plane, so two bonded atoms may be printed a cell apart. The minima and saddles are r²SCAN+rVV10's.", "the path's start": "O107 4.41 7.82 14.05; O112 7.04 7.94 14.18; Ga127 5.53 7.85 15.62; O129 5.80 9.72 15.55; O135 5.86 5.93 15.66; O155 4.17 7.60 16.92; H161 3.56 8.35 16.92; S169 7.13 7.94 17.85; H170 6.00 7.60 18.49; H171 6.87 9.25 18.00", "the saddle": "O107 4.43 7.82 14.09; O112 7.06 7.94 14.17; Ga127 5.63 7.86 15.61; O129 5.81 9.74 15.53; O135 5.82 5.91 15.65; O155 4.17 7.66 16.99; H161 3.58 8.43 17.01; S169 6.78 7.82 17.92; H170 5.24 7.75 17.80; H171 6.73 9.15 18.07", "the path's end": "O107 4.47 7.82 14.16; O112 7.07 7.95 14.17; Ga127 5.74 7.86 15.69; O129 5.81 9.77 15.51; O135 5.76 5.89 15.65; O155 3.86 7.87 16.94; H161 3.30 8.66 16.67; S169 6.79 7.79 17.76; H170 4.29 8.05 17.80; H171 6.63 9.10 18.01"}, "notes_on_the_results": {"doubts": ["In the adsorbed complex, from which the barrier counts, the gas is bonded to Ga126 and not to the reacting site. It binds there by 0.62 eV in r²SCAN+rVV10, so much of that value may be its release, and not the reaction's own barrier."]}, "run_times": ["search for the step's paths with the learned potential PET-MAD and D3(BJ) (171 atoms): 5,646 s on 16 vCPUs (AMD EPYC).", "first guesses at the step's saddles with the learned potential PET-MAD and D3(BJ) (171 atoms): 485 s on 16 vCPUs (AMD EPYC).", "searches for saddles and their ends with a learned potential, and not DFT, 3 runs (171 atoms): 31 to 297 s each on one shared H100.", "turning groups about their bonds, with no energies: 4 s on 4 vCPUs (AMD EPYC).", "relaxations with a learned potential, and not DFT, 2 runs (168 to 171 atoms): 24 to 33 s each on one shared H100.", "checks of the proposed structures with the learned potential PET-MAD and D3(BJ), 2 runs (171 atoms): 50 to 328 s each on 8 vCPUs (AMD EPYC, Intel Xeon).", "r²SCAN+rVV10 relaxation in our DFT code, with the learned potential PET-MAD choosing the steps, 11 runs (168 to 171 atoms): 39 to 218 s each on 16 vCPUs (AMD EPYC, Intel Xeon).", "r²SCAN+rVV10 single point in our DFT code, with a search for lower electronic states, 14 runs (168 to 171 atoms): 55 to 262 s each on 16 vCPUs (AMD EPYC, Intel Xeon).", "r²SCAN+rVV10 relaxation of a molecule in our DFT code, with the learned potential PET-MAD choosing the steps, 2 runs (3 atoms): 14 to 24 s each on 8 vCPUs (AMD EPYC, Intel Xeon).", "r²SCAN+rVV10 single point of a molecule in our DFT code, with a search for lower electronic states, 2 runs (3 atoms): 20 to 21 s each on 8 vCPUs (AMD EPYC, AMD EPYC 9755).", "r²SCAN+rVV10 search for saddles and their ends in our DFT code, with the learned potential PET-MAD choosing the steps (171 atoms): 526 s on 16 vCPUs (AMD EPYC).", "search for the lowest product with the learned potential PET-MAD and D3(BJ) (171 atoms): 715 s on 16 vCPUs (AMD EPYC).", "rev-vdW-DF2 single point of a molecule in our DFT code, with a search for lower electronic states, 2 runs (3 atoms): 12 s each on 8 vCPUs (AMD EPYC).", "RPBE single point of a molecule in our DFT code, with a search for lower electronic states, 2 runs (3 atoms): 6 to 8 s each on 8 vCPUs (AMD EPYC).", "HSE06-D3(BJ) single point of a molecule in our DFT code, with a search for lower electronic states, 2 runs (3 atoms): 11 to 14 s each on 8 vCPUs (AMD EPYC, AMD EPYC 9755).", "ωB97M-V single point of a molecule in our DFT code, with a search for lower electronic states, 2 runs (3 atoms): 30 to 69 s each on 8 vCPUs (AMD EPYC, AMD EPYC 9755).", "rev-vdW-DF2 single point in our DFT code, with a search for lower electronic states (168 atoms): 60 s on 16 vCPUs (AMD EPYC).", "RPBE single point in our DFT code, with a search for lower electronic states (168 atoms): 49 s on 16 vCPUs (Intel Xeon).", "HSE06-D3(BJ) single point in our DFT code, with a search for lower electronic states (168 atoms): 18 s on one H200.", "ωB97M-V single point in our DFT code, with a search for lower electronic states (168 atoms): 33 s on one H200.", "rev-vdW-DF2 single points on 4 structures in our DFT code, with a search for lower electronic states (171 atoms): 356 s on 16 vCPUs (AMD EPYC).", "RPBE single points on 4 structures in our DFT code, with a search for lower electronic states (171 atoms): 162 s on 16 vCPUs (AMD EPYC).", "HSE06-D3(BJ) single points on 4 structures in our DFT code, with a search for lower electronic states (171 atoms): 81 s on one H100.", "ωB97M-V single points on 4 structures in our DFT code, with a search for lower electronic states (171 atoms): 140 s on one H100.", "r²SCAN+rVV10 force constants by finite differences in our DFT code, 5 runs (168 to 171 atoms): 461 to 1,424 s each on 16 vCPUs (AMD EPYC, Intel Xeon).", "r²SCAN+rVV10 force constants by finite differences in our DFT code, 2 runs (3 atoms): 31 to 62 s each on 8 vCPUs (AMD EPYC, AMD EPYC 9755)."]}